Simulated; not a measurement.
{"formula": "Rb2HfBr2Cl4", "space_group": "I4/mmm", "property": "band gap", "method": {"name": "HSE06, without phonons or spin–orbit coupling, but for the values that name the coupling", "program": "dft"}, "notes": ["The change that spin–orbit coupling makes to the gap is from HSE06 made self-consistent with it."], "values": {"band_gap_eV": 4.8, "gap_type": "direct", "valence_top_at": "Γ", "conduction_bottom_at": "Γ", "least_direct_gap_eV": 4.8, "band_gap_with_spin_orbit_eV": 4.61, "least_direct_gap_with_spin_orbit_eV": 4.61}, "structure": {"cell": {"a": 7.198, "c": 10.32}, "sites": [["Rb", "4d", 0, 0.5, 0.25], ["Hf", "2a", 0, 0, 0], ["Br", "4e", 0, 0, 0.2533], ["Cl", "8h", 0.2401, 0.2401, 0]], "relaxed_in": "r²SCAN+rVV10", "starting_structure": "a calculated one, made by putting other elements into a structure from the Materials Project or the Crystallography Open Database and relaxing it with the learned potential PET-OMat"}, "ground_state": {"method": "r²SCAN+rVV10", "program": "dft", "energy_above_hull_meV_per_atom": 3, "band_gap_eV": 3.96, "band_gap_with_spin_orbit_eV": 3.77, "magnetic_order": "none"}, "notes_on_the_results": {"notes": ["The remaining notes are on the crystal's structure and ground state.", "The crystal's relaxation began in space group Fmmm with 9 atoms in the primitive cell, and ended within 0.03 Å of the higher symmetry of space group I4/mmm."], "on_the_method": {"known_error": "In our tests on ten ionic halides to which it gave 4 to 6 eV, HSE06 was 1.1 to 2.6 eV narrower than the measured band gap."}}, "run_times": {"this_property": ["HSE06 single point with band energies (9 atoms, 3×3×3 k-mesh, bands at 4 k-points): 16 s on 16 vCPUs (Intel Xeon).", "HSE06 single point (9 atoms, 16 k-points): 7 s on 16 vCPUs (AMD EPYC).", "HSE06+SOC single point (9 atoms, 16 k-points): 40 s on 16 vCPUs (Intel Xeon).", "Together these used 17 vCPU-minutes."]}}